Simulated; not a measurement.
{"formula": "Y5Co2Al", "space_group": "I4/mcm", "property": "relaxed structure and formation energy", "method": {"name": "r²SCAN", "program": "dft", "known_error": "On magnetic metals in our tests, it missed measured formation enthalpies by 0.08 eV per atom and volumes by 2% on average. Its competing phases and elements may have used any of our builds. Put on one zero, their energies agreed within 0.13 meV per atom in nine of ten, but about one magnetic run in fifty ended in another state."}, "notes": ["A learned potential took the relaxation's first steps, and DFT finished it. No distortion of lower symmetry was looked for, except any that an order of spins or orbitals brings, so the crystal may be unstable against one.", "The hull is built from a list of measured and predicted phases of these elements, in the same method. Most of those were relaxed by a learned potential and then loosely by DFT, which in a few left the potential's cell as it was.", "In our tests the cohesive energies of 22 transition metals missed by 0.4 eV per atom on average, and a compound carries its elements' errors in proportion.", "The states at the Fermi level are averaged over about 0.1 eV.", "A label such as Y1 counts that element's sites, in the structure's order.", "The formation energy is relative to hcp Y (ferromagnetic in r²SCAN, unlike the real metal; the moments lower that metal by about 40 meV per Y atom), ferromagnetic fcc Co (lower in r²SCAN than its usual form) and fcc Al.", "Our list of phases has no other structure of this formula, so none was compared.", "r²SCAN puts the magnetic metals Cr, Fe and Co too low in energy beside many of their compounds, so one that has been made can seem unstable, most of all where that element is among its competing phases. In our tests, the formation energies of CoSb, Co₂P, Zr₂Co, HfCo₂, FeGe, FeSi and Cr₃Si lay about 0.1 to 0.2 eV per atom above measured ones, but those of Pt's alloys with Cr or Fe (CrPt₃, FePt, FePt₃ and Fe₃Pt) lay about as far below.", "r²SCAN can give a metal moments that are too large, or that the real one lacks, and can choose the wrong order."], "caution": "Some of these results are doubtful; see the notes after them.", "values": {"formation_energy_eV_per_atom": -0.151, "energy_above_hull_meV_per_atom": 46, "cohesive_energy_eV_per_atom": 4.36, "band_gap_eV": 0.0, "states_at_fermi_level_per_eV_per_atom": 0.62, "unenhanced_sommerfeld_coefficient_mJ_per_K2_per_mol_of_atoms": 1.46, "density_g_per_cm3": 4.96, "volume_Å3_per_atom": 24.65, "magnetic_order": "antiferromagnetic", "kind_of_order_is_decided_in_this_method": true, "net_moment_μB_per_formula_unit": 0.0, "dimensions_of_bonding": 3, "is_polar": false, "nearest_neighbours_Å": {"Co–Co": 2.25, "Y–Co": 2.84, "Y–Al": 3.22}, "neighbours": {"Y1": "4 Co at 3.11 Å, 8 Y at 3.40 Å and 2 Al at 3.41 Å", "Y2": "3 Co (2 at 2.84 and 1 at 3.09 Å), 2 Al at 3.22 Å and 4 Y (2 at 3.40, 1 at 3.52 and 1 at 3.60 Å)", "Co": "1 Co at 2.25 Å and 8 Y (4 at 2.84, 2 at 3.09 and 2 at 3.11 Å)", "Al": "10 Y (8 at 3.22 and 2 at 3.41 Å)"}, "lowest_mixture_of_other_formulas": [{"formula": "Y8CoAl3", "space_group": "P6_3mc", "share_of_atoms": 0.429, "formation_energy_eV_per_atom": -0.295, "structure_is_by_analogy": true}, {"formula": "Y12Co5Al", "space_group": "Immm", "share_of_atoms": 0.321, "formation_energy_eV_per_atom": -0.127, "structure_is_from": "Alexandria"}, {"formula": "YCo", "space_group": "R-3m", "share_of_atoms": 0.25, "formation_energy_eV_per_atom": -0.116, "structure_is_from": "the Materials Project"}], "energy_above_that_mixture_meV_per_atom": 46}, "structure": {"cell": {"a": 7.607, "c": 13.63}, "sites": [["Y", "4c", 0, 0, 0], ["Y", "16l", 0.1674, 0.6674, 0.1384], ["Co", "8h", 0.3954, 0.8954, 0], ["Al", "4a", 0, 0, 0.25]], "relaxed_in": "r²SCAN", "before_relaxation": {"source": "a calculated one from the Alexandria database", "space_group": "I4/mcm", "cell": {"a": 7.443, "c": 13.987}, "sites": [["Y", "4c", 0, 0, 0], ["Y", "16l", 0.1715, 0.6715, 0.1368], ["Co", "8h", 0.3882, 0.8882, 0], ["Al", "4a", 0, 0, 0.25]]}}, "notes_on_the_results": {"notes": ["In its magnetic order, a distortion strains the crystal by up to 0.5%, which is averaged out in the structure that is given."]}, "run_times": {"relaxation_and_ground_state": ["The learned potential PET-OMat, first guess at the structure, which DFT may not use (16 atoms): 9 s on 4 vCPUs (Intel Xeon).", "r²SCAN single point, 2 runs (16 atoms): 9 s (5×5×5 k-mesh, light settings) and 15 s (3×3×3 k-mesh, spin-polarised) on 4 vCPUs (AMD EPYC).", "r²SCAN single point, 13 runs (spin-polarised): from 11 s (16 atoms, 5×5×5 k-mesh, light settings) to 2.1 min (32 atoms, 64 k-points, light settings) on 16 vCPUs (AMD EPYC), summing to 10 min.", "r²SCAN relaxation, 2 runs (spin-polarised): 37 s (16 atoms, 5×5×5 k-mesh, 7 steps) and 5.1 min (32 atoms, 60 k-points, 5 steps) on 16 vCPUs (AMD EPYC).", "r²SCAN single point with band energies (32 atoms, 128 k-points, bands at 76 k-points, spin-polarised): 3.4 min on 16 vCPUs (AMD EPYC).", "Together these used 5.2 vCPU-hours."]}}